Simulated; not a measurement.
{"formula": "NaSm2IrO6", "space_group": "P2_1/c", "property": "band gap and magnetic moments under pressure", "method": {"name": "r²SCAN, from cells of slightly less and more volume with the shape and atoms relaxed, at 0 K", "program": "our DFT code", "known_error": "In our tests of r²SCAN on nine mostly stiff crystals without moments, the gap's dE/d ln V was on average 1.0 eV from the measured one and its dE/dP 7 meV per GPa, though a soft crystal's error per GPa can be many times that, and those tests say nothing of a magnet's slopes; none of those tests used our PAW files with 4f in the core."}, "notes": ["With 4f held in the core, the band edges are those of the other electrons, and the real crystal may have a 4f level between them.", "The slopes leave out spin–orbit coupling, which can change them.", "The remaining notes are on the crystal's structure and ground state.", "Sm is calculated as trivalent, with its 4f electrons held in the core, so their moment and levels are left out. Its PAW file is pslibrary's, regenerated with an added f projector that was set by agreement with VASP.", "Sm's empty 4f level may really lie below the conduction band, and narrow the gap.", "The ground state's values with spin–orbit coupling are our DFT code's without it, plus the changes that VASP finds in r²SCAN, since our DFT code can't add it with our PAW files that hold 4f electrons in the core.", "The magnetic orders were compared without spin–orbit coupling, which is strong on Ir, and can change which is lowest.", "r²SCAN can choose the wrong magnetic order, or give one to a crystal that really has none."], "caution": "Some of these results are doubtful; see the notes after them.", "values": {"gap_slope_with_pressure_meV_per_GPa": -6.4, "gap_slope_with_log_volume_eV": 0.82, "least_direct_gap_slope_with_log_volume_eV": 0.82, "log_moment_slope_with_log_volume": 0.13, "hydrostatic_bulk_modulus_GPa": 129}, "structure": {"cell": {"a": 5.448, "b": 5.865, "c": 9.416, "beta": 123.02}, "sites": [["Na", "2a", 0, 0, 0], ["Sm", "4e", 0.2219, 0.0755, 0.7432], ["Ir", "2d", 0.5, 0, 0.5], ["O", "4e", 0.1446, 0.1739, 0.4447], ["O", "4e", 0.2752, 0.7203, 0.4319], ["O", "4e", 0.3878, 0.0523, 0.2633]], "relaxed_in": "r²SCAN", "starting_structure": "a measured one from the Crystallography Open Database"}, "ground_state": {"method": "r²SCAN", "program": "our DFT code", "energy_above_hull_meV_per_atom": 5, "band_gap_eV": 0.32, "band_gap_with_spin_orbit_eV": 0.3, "magnetic_order_without_4f_moments": "antiferromagnetic"}, "notes_on_the_results": {"notes": ["With 1% less and more volume (steps of 0.01 in ln V), and the shape and atoms relaxed, in the same magnetic order, the pressure changes by +1.32 and −1.25 GPa, which is a bulk modulus of 129 GPa. Each 1% of volume changes a by 0.39%, b by 0.23% and c by 0.40%, and the angles too.", "The r²SCAN gap changes by −8 meV when squeezed and by +8 meV when stretched, so dE/d ln V is 0.82 eV and dE/dP is −6.4 meV per GPa.", "The gap stays direct, so the least direct gap has nearly the same slope.", "The integral of the spin density's size, which is 0.20 μB per atom, changes by −0.13% when squeezed and by +0.13% when stretched, so d ln m/d ln V is 0.13.", "A slope of under 1 eV in the volume is within the method's error, so even its sign is unsure.", "The remaining notes are on the crystal's structure and ground state.", "The ground state's band edges weren't searched for again with spin–orbit coupling, so its gap with that may be too wide.", "Without a U, the gap in r²SCAN of a compound with moments on an open d shell can be several times too narrow.", "By the formula's charges, its Ir has four 5d electrons, and in an octahedron spin–orbit coupling usually leaves such an ion with no moment (J = 0). So the real crystal may well have no moments on Ir, and no order of them. In our tests K₂OsBr₆ and Ba₂YIrO₆ kept their moments even with the coupling, though both are really non-magnetic (Warzanowski et al., doi:10.1103/PhysRevB.108.125120, 2023; and Hammerath et al., arXiv:1707.06027, 2017)."]}, "run_times": {"this_property": ["Our DFT code, r²SCAN relaxation in a fixed cell, 9 runs (40 atoms, 80 k-points, spin-polarised): from 33 s (1 step) to 87 s (6 steps) on 16 vCPUs (AMD EPYC), summing to 9.2 min.", "Our DFT code, r²SCAN single point with band energies, 3 runs (40 atoms, 80 k-points, spin-polarised): from 44 s (bands at 39 k-points) to 69 s (bands at 75 k-points) on 16 vCPUs (AMD EPYC), summing to 2.7 min.", "Together these used 3.2 vCPU-hours."]}}